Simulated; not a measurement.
{"formula": "Y12Fe5C15", "space_group": "P-62m", "property": "orbital make-up of the electronic states", "method": {"name": "r²SCAN, with Löwdin's projections of the states", "program": "our DFT code", "known_error": "In our tests on 61 crystals, our DFT code and VASP agreed within 0.05 eV on a centre and 1 point on a share nine times in ten, but another choice of orbitals often changes a share by 10 to 60% of itself, and typically moves a centre by 0.1 eV, or by 0.3 for an early metal's d and 0.7 for a metal's p."}, "notes": ["Our DFT code projects the states on free atoms' orbitals, made orthogonal by Löwdin's method, and our own script averages over energy, so counts and shares are approximate.", "A shell's centre is the mean energy of the middle 80% of its filled states, over all its element's atoms, and its marks are the means around their 10% and 90% points. Its count includes its share of the bonds, so a formally empty shell has one too.", "Energies are from the Fermi level, and states are counted down to −12 eV, or −17 for Y 4d and C 2p. A shell may have gaps between its marks, so its centre is a mean and needn't be a level. Weight in a distant band can pull a mark far out, and the centre too.", "Densities of states are of both spins, and are converged to about 5%, except beside narrow peaks and in dips. Those at the Fermi level are averaged over about 0.1 eV, so beside a steep edge they take in its tail.", "The rest of the states lies in shells that aren't named, such as most elements' outer s, or in no orbital, as between the atoms. Most metals' empty p shells aren't projected on, so their neighbours' counts and shares take in part of that weight.", "The d shell of Y is wide enough to take in part of the neighbours' states, so its weight in the filled states and at the Fermi level can be too high.", "The remaining notes are on the crystal's structure and ground state.", "r²SCAN can give a metal moments that are too large, or that the real one lacks, and can choose the wrong order."], "caution": "The crystal's structure or ground state is in some doubt; see the notes after the results.", "structure": {"cell": {"a": 10.453, "c": 5.063}, "sites": [["Y", "3f", 0.2098, 0, 0], ["Y", "3f", 0.5678, 0, 0], ["Y", "6k", 0.1851, 0.4546, 0.5], ["Fe", "2c", "1/3", "2/3", 0], ["Fe", "3g", 0.8448, 0, 0.5], ["C", "3g", 0.1993, 0, 0.5], ["C", "3g", 0.5474, 0, 0.5], ["C", "3g", 0.6755, 0, 0.5], ["C", "6j", 0.1938, 0.4757, 0]], "relaxed_in": "r²SCAN", "starting_structure": "a calculated one from the Alexandria database"}, "values": {"filled_shells": {"Y 4d": {"electrons_per_atom": 1.9, "centre_eV": -3.19, "lower_mark_eV": null, "upper_mark_eV": -0.6}, "Fe 3d": {"electrons_per_atom": 6.6, "centre_eV": -2.95, "lower_mark_eV": -5.4, "upper_mark_eV": -1.1}, "C 2p": {"electrons_per_atom": 3.3, "centre_eV": -3.66, "lower_mark_eV": -6.6, "upper_mark_eV": -1.4}}, "states_at_the_fermi_level_per_eV_per_atom": 0.27, "mean_states_per_eV_per_atom_in_ranges_from_the_fermi_level": {"−1.5 to 0 eV": 0.4, "−0.3 to 0 eV": 0.28, "0 to 0.3 eV": 0.23, "0 to 1.5 eV": 0.45}, "shares_at_the_fermi_level_percent": {"Y 4d": 53, "C 2p": 18, "Fe 3d": 17, "the rest": 11}, "states_at_the_fermi_level_per_eV_per_atom_of_its_element": {"Y 4d": 0.38, "Fe 3d": 0.3, "C 2p": 0.11}}, "ground_state": {"method": "r²SCAN", "program": "our DFT code", "energy_above_hull_meV_per_atom": 0, "magnetic_order": "antiferromagnetic"}, "notes_on_the_results": {"notes": ["Part of Y 4d lies far down, among the s bands, which pull its lower mark down to −9.3 eV, so that isn't given as a value.", "Within 1.5 eV of the Fermi level the density of states, per eV and atom and averaged over about 0.1 eV, is highest (0.64) at −1.45 eV. Within 1.5 eV of the Fermi level it is lowest (0.18) at −0.45 eV.", "The remaining notes are on the crystal's structure and ground state.", "A non-collinear magnetic order, of which none was calculated, is likely to be lower.", "In its magnetic order, a distortion shifts atoms by up to 0.03 Å, which is averaged out in the structure that is given."]}, "run_times": {"this_property": ["Our DFT code, r²SCAN single point with density of states (64 atoms, 84 k-points, 364-point k-mesh for the density of states, spin-polarised): 43 min on 16 vCPUs (AMD EPYC)."]}}